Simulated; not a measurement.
{"formula": "YIrCu4", "space_group": "F-43m", "property": "relaxed structure and formation energy", "method": {"name": "r²SCAN", "program": "dft", "known_error": "On alloys and other crystals with few anions or none in our tests, it missed measured formation enthalpies by 0.05 eV per atom and volumes by 1.5% on average. Its competing phases and elements may have used any of our builds. Put on one zero, their energies agreed within 0.13 meV per atom in nine of ten, but about one magnetic run in fifty ended in another state."}, "notes": ["A learned potential took the relaxation's first steps, and DFT finished it. No distortion of lower symmetry was looked for, except any that an order of spins or orbitals brings, so the crystal may be unstable against one.", "The values with spin–orbit coupling rest on a further run, with no atom moved. All the others leave it out.", "The hull is built from a list of measured and predicted phases of these elements, in the same method. Most of those were relaxed by a learned potential and then loosely by DFT, which in a few left the potential's cell as it was.", "In our tests the cohesive energies of 22 transition metals missed by 0.4 eV per atom on average, and a compound carries its elements' errors in proportion.", "The states at the Fermi level are averaged over about 0.1 eV.", "The formation energy is relative to hcp Y (ferromagnetic in r²SCAN, unlike the real metal; the moments lower that metal by about 40 meV per Y atom), fcc Ir and fcc Cu.", "Our list of phases has no other structure of this formula, so none was compared."], "values": {"formation_energy_eV_per_atom": -0.22, "energy_above_hull_meV_per_atom": 95, "cohesive_energy_eV_per_atom": 4.69, "band_gap_eV": 0.0, "states_at_fermi_level_per_eV_per_atom": 0.68, "unenhanced_sommerfeld_coefficient_mJ_per_K2_per_mol_of_atoms": 1.6, "density_g_per_cm3": 10.53, "volume_Å3_per_atom": 14.07, "magnetic_order": "none", "formation_energy_with_spin_orbit_eV_per_atom": -0.215, "band_gap_with_spin_orbit_eV": 0.0, "states_at_fermi_level_with_spin_orbit_per_eV_per_atom": 0.65, "dimensions_of_bonding": 3, "is_polar": false, "nearest_neighbours_Å": {"Cu–Cu": 2.44, "Ir–Cu": 2.88, "Y–Cu": 2.89}, "neighbours": {"Y": "12 Cu at 2.89 Å and 4 Ir at 3.02 Å", "Ir": "12 Cu at 2.88 Å and 4 Y at 3.02 Å", "Cu": "6 Cu (3 at 2.44 and 3 at 2.48 Å), 3 Ir at 2.88 Å and 3 Y at 2.89 Å [icosahedron]"}, "lowest_mixture_of_other_formulas": [{"formula": "YCu5", "space_group": "P6/mmm", "share_of_atoms": 0.5, "formation_energy_eV_per_atom": -0.194, "structure_is_from": "the Materials Project"}, {"formula": "YIr2", "space_group": "Fd-3m", "share_of_atoms": 0.25, "formation_energy_eV_per_atom": -0.872, "structure_is_from": "the Materials Project"}, {"formula": "Cu", "share_of_atoms": 0.25}], "energy_above_that_mixture_meV_per_atom": 95}, "structure": {"cell": {"a": 6.964}, "sites": [["Y", "4a", 0, 0, 0], ["Ir", "4c", 0.25, 0.25, 0.25], ["Cu", "16e", 0.6239, 0.6239, 0.6239]], "relaxed_in": "r²SCAN", "before_relaxation": {"source": "a calculated one from the Alexandria database", "space_group": "F-43m", "cell": {"a": 7.038}, "sites": [["Y", "4a", 0, 0, 0], ["Ir", "4c", 0.25, 0.25, 0.25], ["Cu", "16e", 0.6239, 0.6239, 0.6239]]}}, "notes_on_the_results": {"notes": ["No lower state came from starting with parallel or opposed spins."]}, "run_times": {"relaxation_and_ground_state": ["The learned potential PET-MAD, first guess at the structure, which DFT may not use (6 atoms): 13 s on 4 vCPUs (AMD EPYC).", "r²SCAN single point, 10 runs: from 4 s (6 atoms, 7×7×7 k-mesh, light settings) to 22 s (12 atoms, 256 k-points, spin-polarised, light settings) on 4 vCPUs, summing to 99 s.", "r²SCAN relaxation (6 atoms, 432 k-points, 5 steps): 8 s on 4 vCPUs (Intel Xeon).", "r²SCAN single point with band energies (6 atoms, 8×8×8 k-mesh, bands at 96 k-points): 9 s on 4 vCPUs (Intel Xeon).", "r²SCAN single point with density of states (6 atoms, 6×6×6 k-mesh, 12×12×12 k-mesh for the density of states): 7 s on 4 vCPUs (Intel Xeon).", "r²SCAN+SOC single point with density of states (6 atoms, 6×6×6 k-mesh, 12×12×12 k-mesh for the density of states): 12 s on 16 vCPUs (Intel Xeon).", "Together these used 12 vCPU-minutes."]}}